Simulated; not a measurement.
{"formula": "Pb2HfTiO6", "space_group": "I4mm", "property": "spin–orbit splittings at the band edges", "method": {"name": "r²SCAN with spin–orbit coupling", "program": "dft", "known_error": "In our tests on 11 semiconductors with no atom heavier than tellurium, r²SCAN's split-off energies were typically 5% under the measured ones (in Carrier and Wei, arXiv:cond-mat/0403409), while its gaps are usually too narrow, and its spin splittings have had only one test against measurement (Sakano et al., arXiv:1205.3005)."}, "notes": ["The bands, and so the gap, were made self-consistent with spin–orbit coupling, with no atom moved.", "Coordinates of k are in the reciprocal axes of the conventional cell.", "The remaining notes are on the crystal's structure and ground state.", "The gap in r²SCAN is typically 20 to 30% too narrow, by our tests."], "structure": {"cell": {"a": 5.671, "c": 8.318}, "sites": [["Pb", "4b", 0, 0.5, 0], ["Hf", "2a", 0, 0, 0.2241], ["Ti", "2a", 0, 0, 0.7225], ["O", "2a", 0, 0, 0.4571], ["O", "2a", 0, 0, 0.9414], ["O", "8c", 0.2438, 0.2438, 0.6885]], "relaxed_in": "r²SCAN", "starting_structure": "a calculated one from the Materials Project"}, "values": {"r²SCAN_gap_without_the_coupling_eV": 2.64, "r²SCAN_gap_with_the_coupling_eV": 2.56, "valence_top_at": "near k = (0.49, 0.49, 0)", "conduction_bottom_at": "near k = (0.02, 0.01, 1)", "valence_spin_splitting_meV": 12, "valence_spin_splitting_coefficient_α_eV_Å": 0.38, "conduction_spin_splitting_meV": 24, "conduction_spin_splitting_coefficient_α_eV_Å": 0.46}, "ground_state": {"method": "r²SCAN", "program": "dft", "energy_above_hull_meV_per_atom": 26, "magnetic_order": "none"}, "notes_on_the_results": {"notes": ["Without the coupling, neither edge is a threefold level that lies clear of the other bands, so no split-off energy is given.", "Spins at the valence edge: the band's two branches lie 12 meV apart. The edge lies 0.016 Å⁻¹ from the zone-boundary point k = (0.5, 0.5, 0), where time reversal makes them meet, and 2.9 meV higher than the band there. Near that point they part by 2αk, with a linear coefficient α of 0.38 eV Å along [1 1 0], 0.15 along [1 −1 0], and next to nothing at right angles to both. The spins mix Rashba's pattern with Dresselhaus's. Their component along any one axis makes up at most 86% of their squared length, with each direction of k weighted by its splitting squared. The points that are equivalent to it, or nearly, have other axes, and over them all the share is 50%. Rashba's pattern makes up 84% of the spins' squared length, with the same weights.", "Spins at the conduction edge: the band's two branches lie 24 meV apart. The edge lies 0.027 Å⁻¹ from the zone-boundary point k = (0, 0, 1), where time reversal makes them meet, and 5.9 meV lower than the band there. Near that point they part by 2αk, with a linear coefficient α of 0.46 eV Å across [0 0 1] and next to nothing along it. The spins circle round the point at right angles to k, in Rashba's pattern. Their component along any one axis makes up at most 50% of their squared length, with each direction of k weighted by its splitting squared. Rashba's pattern makes up 100% of the spins' squared length, with the same weights."]}, "run_times": {"this_property": ["r²SCAN+SOC single point with band energies (10 atoms, 75 k-points, with a search for the band edges over many further k-points): 33 s on 16 vCPUs (Intel Xeon)."]}}